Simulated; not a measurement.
{"formula": "Ti3Ni2Ru", "space_group": "P4/mmm", "property": "Bader charges", "method": {"name": "r²SCAN, with Bader's analysis of the density", "program": "our DFT code", "known_error": "In our tests on over 100 crystals, our DFT code's and VASP's mean charges of an element differed by 0.01 e in the median, and by about 0.3 e at most, in perchlorates, where our DFT code's match a calculation with all the electrons."}, "notes": ["Sites are numbered by element in the order of the structure's list, and are given only where an element's atoms differ by 0.05 e or more.", "A Bader charge is not an oxidation state: in a salt it's usually smaller, and in an alloy it also counts how the atoms share the space.", "Our own script averages the atoms' charges, and gives any maximum of the density on a bond between two like atoms of a non-metal or metalloid to those atoms.", "Electrons between the atoms, as in an electride, count as an atom's unless the density has a maximum there."], "caution": "The crystal's structure or ground state is in some doubt; see the notes after the results.", "values": {"mean_charges_e": {"Ti": 1.35, "Ni": -1.26, "Ru": -1.53}, "charges_of_unlike_sites_e": {"Ti1": 1.3, "Ti2": 1.37}, "mean_basin_volumes_Å3": {"Ti": 9.8, "Ni": 16.5, "Ru": 19.9}}, "structure": {"cell": {"a": 3.055, "c": 8.836}, "sites": [["Ti", "1a", 0, 0, 0], ["Ti", "2g", 0, 0, 0.3286], ["Ni", "2h", 0.5, 0.5, 0.1625], ["Ru", "1d", 0.5, 0.5, 0.5]], "relaxed_in": "r²SCAN", "starting_structure": "a calculated one from the Alexandria database"}, "ground_state": {"method": "r²SCAN", "program": "our DFT code", "energy_above_hull_meV_per_atom": 58, "magnetic_order": "antiferromagnetic", "kind_of_order_is_decided_in_this_method": false}, "notes_on_the_results": {"notes": ["The remaining notes are on the crystal's structure and ground state.", "The magnetic order is undecided, since the lowest states are too close to rank with confidence. Only some starts reach its moments, and DFT often gives such a metal moments that the real one lacks, so this one's may not be real."]}, "run_times": {"this_property": ["Our DFT code, r²SCAN single point with Bader charges (12 atoms, 512 k-points, spin-polarised): 39 s on 16 vCPUs (AMD EPYC)."]}}